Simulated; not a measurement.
{"formula": "Li2MgZrTe4", "space_group": "P2/m", "property": "refractive index and optical absorption", "method": {"name": "r²SCAN+rVV10 by independent particles, moved to HSE06's gap, without excitons, local fields, phonons or spin–orbit coupling", "program": "dft", "known_error": "In our test on PbTe, whose gap spin–orbit coupling nearly closes, this method falsely made it a solar cell of 28% efficiency."}, "notes": ["The remaining notes are on the crystal's structure and ground state.", "With spin–orbit coupling a gap in r²SCAN+rVV10 is usually too narrow, so it needn't be nearer the real one than the gap without."], "caution": "Some of these results are doubtful; see the notes after them.", "values": {"refractive_index_at_long_wavelengths": 3.44, "electronic_permittivity": 11.8, "refractive_index_at_589_nm": 4.0, "refractive_index_at_589_nm_by_polarisation": {"nearly perpendicular to the bc plane": 3.39, "along b": 4.29, "at 9° from c": 4.26}, "birefringence_at_long_wavelengths": 0.832, "birefringence_at_589_nm": 0.907, "abbe_number": null, "onset_of_direct_absorption_at_1_per_μm_eV": 0.51, "onset_above_band_gap_eV": 0.02, "onset_of_direct_absorption_at_10_per_μm_eV": 1.84, "direct_absorption_at_589_nm_per_μm": 34, "efficiency_of_an_ideal_solar_cell_0.5_μm_thick_by_direct_absorption_percent": 13.7}, "structure": {"cell": {"a": 7.217, "b": 4.143, "c": 7.303, "beta": 109.01}, "sites": [["Li", "1a", 0, 0, 0], ["Li", "1e", 0.5, 0.5, 0], ["Mg", "1f", 0, 0.5, 0.5], ["Zr", "1g", 0.5, 0, 0.5], ["Te", "2m", 0.2494, 0, 0.7414], ["Te", "2n", 0.2568, 0.5, 0.2532]], "relaxed_in": "r²SCAN+rVV10", "starting_structure": "a calculated one from the Alexandria database"}, "ground_state": {"method": "r²SCAN+rVV10", "program": "dft", "energy_above_hull_meV_per_atom": 35, "magnetic_order": "none"}, "notes_on_the_results": {"notes": ["Spin–orbit coupling takes much of HSE06's gap, so this spectrum, which lacks it, may be far from the real one.", "Every transition is moved up by 0.28 eV, which makes the least direct gap 0.49 eV, as in HSE06. That is also its band gap.", "The transition across r²SCAN+rVV10's least direct gap, at Γ, is weak: its Kane energy 2|p|²/m is 0.59 eV, as a mean over polarisations. That is summed over the 2 transitions within about 0.03 eV of the lowest. The first transition at that point whose mean Kane energy is 1 eV or more lies 1.23 eV higher.", "Some polarisation reaches 1 per μm at 0.49 eV, and at 0.84 eV all of them do, a spread of 0.36 eV. The first polarisation lies along b and the last at 29° from c, 90° apart.", "Up to 7 eV, the mean ε₂, smoothed by 0.1 eV, has peaks of 4.2 at 0.9 eV, 12 at 2.2 eV and 13 at 5.7 eV.", "Light of 589 nm lies above the direct gap, so the index there is the real part of a complex one, which we haven't tested and which can change fast with the wavelength. The mean index doesn't rise from 656 nm to 486, where it is 4.15 and 2.72, so it has no Abbe number.", "Sunlight (AM1.5G) offers 66.8 mA/cm² above the band gap of 0.49 eV, of which a film 500 nm thick on a mirror, with no reflection at its front, absorbs 64.1. With only the radiative loss of a perfect absorber with that gap, a film's efficiency would be 13.7%. That is as uncertain as the absorption near the edge.", "The shift exceeds the gap that it corrects, so the strength of the absorption near the edge is uncertain. If p, d or f levels of Te form a band edge, spin–orbit coupling mixes them, which can brighten a weak or forbidden transition, though not one that parity forbids, and can shrink the spread between polarisations.", "Spin–orbit coupling, which is left out, narrows the least direct gap by 0.31 eV, and may move the onsets by as much. A solar cell's efficiency could be far from this one.", "Spin–orbit coupling may invert these bands, which would make this spectrum's edge false.", "The onsets share the error of HSE06's gap. In our tests on 27 semiconductors to which it gave under 1 eV, HSE06 missed the measured gap by 0.2 eV on average.", "The remaining notes are on the crystal's structure and ground state.", "In r²SCAN+rVV10, a gap as narrow as this crystal's is often half the real one, or less."]}, "run_times": {"this_property": ["HSE06 single point with band energies, 2 runs (8 atoms, 80 k-points, bands at 5 k-points): 36 to 70 s each on 16 vCPUs (Intel Xeon).", "r²SCAN+rVV10 single point with independent-particle optics (8 atoms, 144 k-points, 72-point k-mesh for the optics, 89 bands, k·p interpolation between the k-points): 25 s on 4 vCPUs (AMD EPYC).", "r²SCAN+rVV10 single point with independent-particle optics (8 atoms, 144 k-points, 1 k-point for the optics, 16 empty bands): 14 s on 4 vCPUs (AMD EPYC).", "Together these used 31 vCPU-minutes."]}}